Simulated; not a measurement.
{"material": "amorphous Al₀.₇Hf₀.₃O₁N₀.₄₃ on GaN", "family": "amorphous insulators on GaN and silicon carbide", "design": {"channel": "GaN", "host": "Al", "guest": "Hf", "share": 0.3, "nitrogen": 0.3}, "what": "one periodic stack of amorphous Al₀.₇Hf₀.₃O₁N₀.₄₃ and GaN(0001), with two interfaces", "formula": "Al37Ga120Hf16H18N145O59", "method": "Quenched from the melt with the learned potential PET-MAD, and partly relaxed in r²SCAN with the channel's inner planes held. The barriers use this stack's line-up, HSE06 edges for the channel, and dielectric-dependent PBE0 edges for the vibrating glass. The channel is two mirrored halves, whose backs are capped with hydrogen and face each other across a gap.", "check_against_measurements": {"summary": "Barriers for holes were compared with 18 photoemission values from three groups, mostly of simple oxides on GaN. A change of insulator within one group's values was 0.63 eV off, against 1.03 eV for predicting no change, but among the metal oxides alone it was hardly better than predicting no change. Barriers for electrons failed the same check (1.6 eV off, no better than no change), and oxynitrides, the interface's own dipole and the other properties are unchecked.", "properties": {"barrier for holes": {"bar": "missed, with an error in a change of 0.63 eV, where 0.5 was allowed and predicting no change gives 1.03", "least_change_taken_as_resolved": "0.65 eV"}}, "failed": {"barrier for electrons": "an error in a change of 1.63 eV, against a bar of 0.50 and 1.60 for predicting no change"}}, "known_limit": "Against 12 measured cases on GaN and SiC, ten of this method's conduction edges were within about 0.8 eV, as often high as low. MgO's was about 3 eV too low, and that of an oxide of Al and Ti 1.5 eV too high. So a change in the barrier for electrons between insulators was no better than predicting none.", "caveats": ["By our own rule, a cell is partly crystallised if its cations' strongest Bragg peak is over half a perfect crystal's. Glassy ones have 0.15 to 0.4 of it, and some lie between.", "The hybrid's gaps of these glasses can miss those of real films by about 2 eV either way. Silica's is 9.9 eV against a measured 8.9 (Afanas'ev and Stesmans, 2000), and MgO's barriers on GaN are 2.3 eV for holes and 0.1 for electrons, against a measured 1.2 and 2.8 (Supardan and colleagues, 2019)."], "against_photoemission": "This very pair wasn't compared. In the check's Al₂O₃ on GaN, the insulator's conduction edge over the channel's valence edge is 0.13 eV above the median of 3 series of measurements (whose values span 0.8 eV), and the barrier for holes is within 0.1 eV of the median of 2 series of measurements (whose values span 0.8 eV). Nitrogen moves the valence edge, and this design may miss by another amount.", "quench_ps": 14.1, "partly_crystallised": false, "strongest_bragg_peak_of_the_cations": 0.23, "barriers_ev": {"electrons": 1.694, "holes": 0.211}, "r2scan_gap_at_one_k_point_ev": 1.666, "largest_force_left_ev_angstrom": 0.043, "structure_from_learned_potential": {"lattice_angstrom": [[9.567, 5.524, 0.0], [-9.567, 5.524, 0.0], [0.0, 0.0, 46.23]], "sites_fractional": [["Ga", 0.9877, 0.4981, 0.6093], ["Ga", 0.165, 0.8327, 0.602], ["Ga", 0.9981, 0.995, 0.6082], ["Ga", 0.1624, 0.3374, 0.606], ["Ga", 0.331, 0.6686, 0.6087], ["Ga", 0.3305, 0.1689, 0.6047], ["Ga", 0.493, 0.5009, 0.6103], ["Ga", 0.6646, 0.8342, 0.6072], ["Ga", 0.4966, 0.9972, 0.6064], ["Ga", 0.6602, 0.3316, 0.6074], ["Ga", 0.8248, 0.6632, 0.604], ["Ga", 0.8311, 0.1644, 0.6097], ["N", 0.1621, 0.6623, 0.5932], ["N", 0.3326, 0.0023, 0.5919], ["N", 0.1623, 0.1673, 0.5934], ["N", 0.3314, 0.5024, 0.5938], ["N", 0.4972, 0.8324, 0.5931], ["N", 0.4971, 0.3377, 0.5936], ["N", 0.6571, 0.6639, 0.5932], ["N", 0.8326, 0.9975, 0.5935], ["N", 0.6636, 0.1656, 0.5945], ["N", 0.8241, 0.4962, 0.5925], ["N", 0.9956, 0.8301, 0.5921], ["N", 0.9939, 0.3348, 0.5938], ["Ga", 0.166, 0.6643, 0.5509], ["Ga", 0.3343, 0.0008, 0.5498], ["Ga", 0.1655, 0.1667, 0.5508], ["Ga", 0.3339, 0.5007, 0.5513], ["Ga", 0.4995, 0.8326, 0.5508], ["Ga", 0.5006, 0.3353, 0.551], ["Ga", 0.6641, 0.666, 0.5509], ["Ga", 0.8332, 0.9998, 0.5514], ["Ga", 0.6671, 0.1668, 0.5515], ["Ga", 0.8328, 0.4991, 0.5505], ["Ga", 0.999, 0.8335, 0.5499], ["Ga", 0.9986, 0.3336, 0.5514], ["N", 0.0, 0.5, 0.5369], ["N", 0.1667, 0.8333, 0.5369], ["N", 0.0, 0.0, 0.5369], ["N", 0.1667, 0.3333, 0.5369], ["N", 0.3333, 0.6667, 0.5369], ["N", 0.3333, 0.1667, 0.5369], ["N", 0.5, 0.5, 0.5369], ["N", 0.6667, 0.8333, 0.5369], ["N", 0.5, 0.0, 0.5369], ["N", 0.6667, 0.3333, 0.5369], ["N", 0.8333, 0.6667, 0.5369], ["N", 0.8333, 0.1667, 0.5369], ["Ga", 0.0, 0.5, 0.4946], ["Ga", 0.1667, 0.8333, 0.4946], ["Ga", 0.0, 0.0, 0.4946], ["Ga", 0.1667, 0.3333, 0.4946], ["Ga", 0.3333, 0.6667, 0.4946], ["Ga", 0.3333, 0.1667, 0.4946], ["Ga", 0.5, 0.5, 0.4946], ["Ga", 0.6667, 0.8333, 0.4946], ["Ga", 0.5, 0.0, 0.4946], ["Ga", 0.6667, 0.3333, 0.4946], ["Ga", 0.8333, 0.6667, 0.4946], ["Ga", 0.8333, 0.1667, 0.4946], ["N", 0.1667, 0.6667, 0.4807], ["N", 0.3333, 1.0, 0.4807], ["N", 0.1667, 0.1667, 0.4807], ["N", 0.3333, 0.5, 0.4807], ["N", 0.5, 0.8333, 0.4807], ["N", 0.5, 0.3333, 0.4807], ["N", 0.6667, 0.6667, 0.4807], ["N", 0.8333, 1.0, 0.4807], ["N", 0.6667, 0.1667, 0.4807], ["N", 0.8333, 0.5, 0.4807], ["N", 0.0, 0.8333, 0.4807], ["N", 1.0, 0.3333, 0.4807], ["Ga", 0.1667, 0.6667, 0.4384], ["Ga", 0.3333, 1.0, 0.4384], ["Ga", 0.1667, 0.1667, 0.4384], ["Ga", 0.3333, 0.5, 0.4384], ["Ga", 0.5, 0.8333, 0.4384], ["Ga", 0.5, 0.3333, 0.4384], ["Ga", 0.6667, 0.6667, 0.4384], ["Ga", 0.8333, 1.0, 0.4384], ["Ga", 0.6667, 0.1667, 0.4384], ["Ga", 0.8333, 0.5, 0.4384], ["Ga", 0.0, 0.8333, 0.4384], ["Ga", 1.0, 0.3333, 0.4384], ["N", 0.0, 0.5, 0.4245], ["N", 0.1667, 0.8333, 0.4245], ["N", 0.0, 0.0, 0.4245], ["N", 0.1667, 0.3333, 0.4245], ["N", 0.3333, 0.6667, 0.4245], ["N", 0.3333, 0.1667, 0.4245], ["N", 0.5, 0.5, 0.4245], ["N", 0.6667, 0.8333, 0.4245], ["N", 0.5, 0.0, 0.4245], ["N", 0.6667, 0.3333, 0.4245], ["N", 0.8333, 0.6667, 0.4245], ["N", 0.8333, 0.1667, 0.4245], ["Ga", 0.0, 0.5, 0.3822], ["Ga", 0.1667, 0.8333, 0.3822], ["Ga", 0.0, 0.0, 0.3822], ["Ga", 0.1667, 0.3333, 0.3822], ["Ga", 0.3333, 0.6667, 0.3822], ["Ga", 0.3333, 0.1667, 0.3822], ["Ga", 0.5, 0.5, 0.3822], ["Ga", 0.6667, 0.8333, 0.3822], ["Ga", 0.5, 0.0, 0.3822], ["Ga", 0.6667, 0.3333, 0.3822], ["Ga", 0.8333, 0.6667, 0.3822], ["Ga", 0.8333, 0.1667, 0.3822], ["N", 0.1667, 0.6667, 0.3684], ["N", 0.3333, 1.0, 0.3684], ["N", 0.1667, 0.1667, 0.3684], ["N", 0.3333, 0.5, 0.3684], ["N", 0.5, 0.8333, 0.3684], ["N", 0.5, 0.3333, 0.3684], ["N", 0.6667, 0.6667, 0.3684], ["N", 0.8333, 1.0, 0.3684], ["N", 0.6667, 0.1667, 0.3684], ["N", 0.8333, 0.5, 0.3684], ["N", 0.0, 0.8333, 0.3684], ["N", 1.0, 0.3333, 0.3684], ["H", 0.3333, 1.0, 0.3463], ["H", 0.1667, 0.1667, 0.3463], ["H", 0.3333, 0.5, 0.3463], ["H", 0.5, 0.8333, 0.3463], ["H", 0.6667, 0.6667, 0.3463], ["H", 0.6667, 0.1667, 0.3463], ["H", 0.8333, 0.5, 0.3463], ["H", 0.0, 0.8333, 0.3463], ["H", 1.0, 0.3333, 0.3463], ["Ga", 0.0029, 0.4975, 0.9986], ["Ga", 0.1683, 0.8335, 0.0024], ["Ga", 0.0057, 0.9945, 0.9996], ["Ga", 0.1688, 0.3336, 0.0018], ["Ga", 0.3358, 0.6722, 0.9972], ["Ga", 0.343, 0.1659, 0.9969], ["Ga", 0.4999, 0.5026, 0.9986], ["Ga", 0.6743, 0.8338, 0.0027], ["Ga", 0.5061, 0.9955, 0.0017], ["Ga", 0.674, 0.3385, 0.0056], ["Ga", 0.8316, 0.6616, 0.001], ["Ga", 0.8381, 0.1697, 0.0021], ["N", 0.1696, 0.6649, 0.0136], ["N", 0.3392, 0.0008, 0.014], ["N", 0.1735, 0.1649, 0.0115], ["N", 0.3354, 0.5044, 0.0131], ["N", 0.5031, 0.8283, 0.0142], ["N", 0.5009, 0.3365, 0.0133], ["N", 0.6644, 0.6636, 0.0146], ["N", 0.842, 0.0031, 0.0144], ["N", 0.6702, 0.1663, 0.0157], ["N", 0.8423, 0.5027, 0.0158], ["N", 0.9994, 0.8288, 0.0154], ["N", 0.0028, 0.334, 0.0148], ["Ga", 0.1671, 0.6656, 0.0558], ["Ga", 0.3341, 0.0009, 0.0562], ["Ga", 0.1679, 0.1658, 0.0554], ["Ga", 0.3345, 0.502, 0.0556], ["Ga", 0.4994, 0.8316, 0.0564], ["Ga", 0.4986, 0.3338, 0.056], ["Ga", 0.666, 0.6654, 0.0566], ["Ga", 0.8352, 0.0007, 0.0565], ["Ga", 0.667, 0.166, 0.0574], ["Ga", 0.836, 0.5016, 0.0572], ["Ga", 0.9996, 0.8326, 0.0568], ["Ga", 0.0002, 0.3343, 0.0567], ["N", 0.0, 0.5, 0.07], ["N", 0.1667, 0.8333, 0.07], ["N", 0.0, 0.0, 0.07], ["N", 0.1667, 0.3333, 0.07], ["N", 0.3333, 0.6667, 0.07], ["N", 0.3333, 0.1667, 0.07], ["N", 0.5, 0.5, 0.07], ["N", 0.6667, 0.8333, 0.07], ["N", 0.5, 0.0, 0.07], ["N", 0.6667, 0.3333, 0.07], ["N", 0.8333, 0.6667, 0.07], ["N", 0.8333, 0.1667, 0.07], ["Ga", 0.0, 0.5, 0.1124], ["Ga", 0.1667, 0.8333, 0.1124], ["Ga", 0.0, 0.0, 0.1124], ["Ga", 0.1667, 0.3333, 0.1124], ["Ga", 0.3333, 0.6667, 0.1124], ["Ga", 0.3333, 0.1667, 0.1124], ["Ga", 0.5, 0.5, 0.1124], ["Ga", 0.6667, 0.8333, 0.1124], ["Ga", 0.5, 0.0, 0.1124], ["Ga", 0.6667, 0.3333, 0.1124], ["Ga", 0.8333, 0.6667, 0.1124], ["Ga", 0.8333, 0.1667, 0.1124], ["N", 0.1667, 0.6667, 0.1262], ["N", 0.3333, 1.0, 0.1262], ["N", 0.1667, 0.1667, 0.1262], ["N", 0.3333, 0.5, 0.1262], ["N", 0.5, 0.8333, 0.1262], ["N", 0.5, 0.3333, 0.1262], ["N", 0.6667, 0.6667, 0.1262], ["N", 0.8333, 1.0, 0.1262], ["N", 0.6667, 0.1667, 0.1262], ["N", 0.8333, 0.5, 0.1262], ["N", 0.0, 0.8333, 0.1262], ["N", 1.0, 0.3333, 0.1262], ["Ga", 0.1667, 0.6667, 0.1685], ["Ga", 0.3333, 1.0, 0.1685], ["Ga", 0.1667, 0.1667, 0.1685], ["Ga", 0.3333, 0.5, 0.1685], ["Ga", 0.5, 0.8333, 0.1685], ["Ga", 0.5, 0.3333, 0.1685], ["Ga", 0.6667, 0.6667, 0.1685], ["Ga", 0.8333, 1.0, 0.1685], ["Ga", 0.6667, 0.1667, 0.1685], ["Ga", 0.8333, 0.5, 0.1685], ["Ga", 0.0, 0.8333, 0.1685], ["Ga", 1.0, 0.3333, 0.1685], ["N", 0.0, 0.5, 0.1824], ["N", 0.1667, 0.8333, 0.1824], ["N", 0.0, 0.0, 0.1824], ["N", 0.1667, 0.3333, 0.1824], ["N", 0.3333, 0.6667, 0.1824], ["N", 0.3333, 0.1667, 0.1824], ["N", 0.5, 0.5, 0.1824], ["N", 0.6667, 0.8333, 0.1824], ["N", 0.5, 0.0, 0.1824], ["N", 0.6667, 0.3333, 0.1824], ["N", 0.8333, 0.6667, 0.1824], ["N", 0.8333, 0.1667, 0.1824], ["Ga", 0.0, 0.5, 0.2247], ["Ga", 0.1667, 0.8333, 0.2247], ["Ga", 0.0, 0.0, 0.2247], ["Ga", 0.1667, 0.3333, 0.2247], ["Ga", 0.3333, 0.6667, 0.2247], ["Ga", 0.3333, 0.1667, 0.2247], ["Ga", 0.5, 0.5, 0.2247], ["Ga", 0.6667, 0.8333, 0.2247], ["Ga", 0.5, 0.0, 0.2247], ["Ga", 0.6667, 0.3333, 0.2247], ["Ga", 0.8333, 0.6667, 0.2247], ["Ga", 0.8333, 0.1667, 0.2247], ["N", 0.1667, 0.6667, 0.2386], ["N", 0.3333, 1.0, 0.2386], ["N", 0.1667, 0.1667, 0.2386], ["N", 0.3333, 0.5, 0.2386], ["N", 0.5, 0.8333, 0.2386], ["N", 0.5, 0.3333, 0.2386], ["N", 0.6667, 0.6667, 0.2386], ["N", 0.8333, 1.0, 0.2386], ["N", 0.6667, 0.1667, 0.2386], ["N", 0.8333, 0.5, 0.2386], ["N", 0.0, 0.8333, 0.2386], ["N", 1.0, 0.3333, 0.2386], ["H", 0.3333, 1.0, 0.2606], ["H", 0.1667, 0.1667, 0.2606], ["H", 0.3333, 0.5, 0.2606], ["H", 0.5, 0.8333, 0.2606], ["H", 0.6667, 0.6667, 0.2606], ["H", 0.6667, 0.1667, 0.2606], ["H", 0.8333, 0.5, 0.2606], ["H", 0.0, 0.8333, 0.2606], ["H", 1.0, 0.3333, 0.2606], ["Hf", 0.0225, 0.031, 0.8849], ["N", 0.993, 0.495, 0.9567], ["O", 0.3134, 0.6662, 0.8113], ["Hf", 0.3932, 0.1583, 0.9015], ["O", 0.3725, 0.1183, 0.7472], ["N", 0.9525, 0.5444, 0.7316], ["O", 0.5265, 0.5824, 0.807], ["Al", 0.9007, 0.9476, 0.7202], ["N", 0.0988, 0.2322, 0.8619], ["Hf", 0.7213, 0.327, 0.8856], ["O", 0.6214, 0.6766, 0.9057], ["Al", 0.4685, 0.6813, 0.8289], ["Al", 0.8264, 0.495, 0.9485], ["O", 0.8195, 0.8264, 0.8057], ["O", 0.6698, 0.5761, 0.7455], ["N", 0.8485, 0.1513, 0.6488], ["Al", 0.0103, 0.6355, 0.7699], ["N", 0.7925, 0.6339, 0.9611], ["O", 0.9435, 0.7443, 0.7564], ["Al", 0.3717, 0.1407, 0.7885], ["N", 0.8573, 0.7852, 0.6999], ["Al", 0.3558, 0.7357, 0.7751], ["Al", 0.1533, 0.6686, 0.6587], ["O", 0.1864, 0.6801, 0.7595], ["O", 0.4615, 0.9634, 0.6469], ["O", 0.0403, 0.7248, 0.8067], ["Al", 0.3961, 0.6551, 0.7204], ["N", 0.4767, 0.4887, 0.6541], ["Al", 0.761, 0.1218, 0.6831], ["Hf", 0.6431, 0.725, 0.7741], ["O", 0.8083, 0.8942, 0.753], ["O", 0.9111, 0.8251, 0.9132], ["Hf", 0.7647, 0.9564, 0.8263], ["N", 0.5503, 0.0064, 0.9617], ["O", 0.1945, 0.9852, 0.7937], ["O", 0.6199, 0.9162, 0.9156], ["Al", 0.4965, 0.8323, 0.6671], ["Hf", 0.5493, 0.3645, 0.7366], ["Al", 0.8323, 0.8048, 0.9479], ["Al", 0.9715, 0.2403, 0.7822], ["Al", 0.1429, 0.6671, 0.9444], ["O", 0.0015, 0.941, 0.9609], ["O", 0.2975, 0.2391, 0.8107], ["N", 0.7302, 0.3602, 0.8407], ["Hf", 0.9906, 0.9186, 0.7773], ["Al", 0.4868, 0.3268, 0.6632], ["N", 0.0297, 0.4534, 0.8453], ["Al", 0.1319, 0.1595, 0.8274], ["Al", 0.1694, 0.3468, 0.7256], ["O", 0.0005, 0.3033, 0.7449], ["Al", 0.3008, 0.4989, 0.666], ["N", 0.4371, 0.6421, 0.7578], ["N", 0.4099, 0.3532, 0.8975], ["O", 0.4537, 0.9179, 0.7616], ["N", 0.3205, 0.668, 0.651], ["O", 0.9173, 0.6777, 0.8605], ["Al", 0.6122, 0.1617, 0.8391], ["Hf", 0.4366, 0.993, 0.7225], ["Al", 0.8644, 0.3553, 0.7305], ["O", 0.169, 0.8256, 0.9626], ["N", 0.5178, 0.114, 0.8048], ["O", 0.9909, 0.1023, 0.8009], ["O", 0.8168, 0.2992, 0.6937], ["Hf", 0.9885, 0.8031, 0.6668], ["N", 0.3069, 0.3254, 0.7461], ["Al", 0.3077, 0.5064, 0.9442], ["N", 0.0837, 0.7224, 0.9127], ["Al", 0.144, 0.8805, 0.827], ["N", 0.3245, 0.6817, 0.9529], ["O", 0.8117, 0.689, 0.644], ["O", 0.7642, 0.1332, 0.8507], ["Al", 0.9116, 0.6718, 0.8971], ["O", 0.4621, 0.5041, 0.9572], ["Al", 0.2559, 0.1547, 0.7225], ["O", 0.1056, 0.7257, 0.6906], ["O", 0.9813, 0.1272, 0.9173], ["Al", 0.5939, 0.0149, 0.7864], ["Al", 0.5558, 0.1724, 0.9537], ["Al", 0.9481, 0.2777, 0.8608], ["O", 0.6342, 0.8147, 0.6477], ["O", 0.5865, 0.0001, 0.6945], ["O", 0.5774, 0.8042, 0.8544], ["O", 0.2408, 0.8566, 0.8526], ["O", 0.2995, 0.0095, 0.6957], ["O", 0.8904, 0.3083, 0.8966], ["Al", 0.1429, 0.6407, 0.7197], ["Al", 0.3281, 0.001, 0.6584], ["O", 0.3426, 0.7855, 0.7134], ["Hf", 0.9191, 0.543, 0.8327], ["O", 0.8744, 0.0676, 0.7001], ["O", 0.0858, 0.9939, 0.8433], ["O", 0.0727, 0.024, 0.7381], ["O", 0.7279, 0.5106, 0.6937], ["Al", 0.8384, 0.6324, 0.7249], ["N", 0.6795, 0.2852, 0.7442], ["N", 0.7644, 0.4985, 0.91], ["O", 0.7202, 0.8621, 0.9624], ["O", 0.1588, 0.2188, 0.6998], ["O", 0.8246, 0.931, 0.8695], ["O", 0.8477, 0.1675, 0.9606], ["O", 0.5865, 0.214, 0.9179], ["O", 0.2104, 0.4389, 0.911], ["O", 0.364, 0.1657, 0.6448], ["O", 0.5151, 0.3386, 0.7811], ["Al", 0.4482, 0.8637, 0.9343], ["O", 0.1827, 0.8426, 0.6434], ["O", 0.5317, 0.72, 0.6949], ["O", 0.1537, 0.3787, 0.7977], ["N", 0.5926, 0.8576, 0.8006], ["O", 0.6911, 0.3368, 0.9657], ["O", 0.3936, 0.1647, 0.958], ["O", 0.5124, 0.1615, 0.8686], ["O", 0.4418, 0.2813, 0.6997], ["Al", 0.71, 0.0057, 0.9476], ["Hf", 0.3584, 0.4139, 0.7851], ["Al", 0.2717, 0.3873, 0.8791], ["Al", 0.809, 0.4309, 0.6707], ["Al", 0.1893, 0.5017, 0.8273], ["Hf", 0.6976, 0.3068, 0.7882], ["O", 0.3294, 0.516, 0.8504], ["N", 0.1852, 0.0074, 0.9034], ["Al", 0.6604, 0.8309, 0.8874], ["Hf", 0.6616, 0.6693, 0.6731], ["O", 0.3717, 0.9206, 0.9097], ["Hf", 0.0229, 0.1545, 0.6655], ["Hf", 0.0076, 0.3037, 0.932], ["O", 0.6505, 0.3432, 0.6486], ["O", 0.1667, 0.3612, 0.9625], ["N", 0.9738, 0.5372, 0.6489], ["O", 0.8879, 0.481, 0.7894], ["N", 0.2292, 0.5114, 0.705], ["Al", 0.0954, 0.8877, 0.9347], ["N", 0.0284, 0.9891, 0.6492], ["Al", 0.2196, 0.8545, 0.8889], ["O", 0.1713, 0.3456, 0.647], ["N", 0.7809, 0.1651, 0.7902], ["Hf", 0.5763, 0.5014, 0.9215]]}, "structure_after_r2scan": {"lattice_angstrom": [[9.567, 5.524, 0.0], [-9.567, 5.524, 0.0], [0.0, 0.0, 46.23]], "sites_fractional": [["Ga", 0.9903, 0.5015, 0.6092], ["Ga", 0.1673, 0.8346, 0.6021], ["Ga", 0.0003, 0.9973, 0.608], ["Ga", 0.1649, 0.3405, 0.6056], ["Ga", 0.3334, 0.671, 0.6083], ["Ga", 0.3325, 0.1705, 0.6044], ["Ga", 0.4953, 0.5033, 0.6099], ["Ga", 0.6669, 0.8363, 0.607], ["Ga", 0.4988, 0.9989, 0.6061], ["Ga", 0.6626, 0.3338, 0.6071], ["Ga", 0.8268, 0.6653, 0.6039], ["Ga", 0.834, 0.1669, 0.6091], ["N", 0.1644, 0.6648, 0.5928], ["N", 0.3345, 0.004, 0.5917], ["N", 0.1647, 0.17, 0.5932], ["N", 0.3338, 0.505, 0.5934], ["N", 0.4996, 0.8346, 0.5928], ["N", 0.4991, 0.3394, 0.5933], ["N", 0.6595, 0.6662, 0.593], ["N", 0.8346, 0.999, 0.5932], ["N", 0.6653, 0.1676, 0.5942], ["N", 0.8259, 0.4984, 0.5923], ["N", 0.9978, 0.8317, 0.592], ["N", 0.9967, 0.338, 0.5934], ["Ga", 0.1662, 0.6646, 0.5508], ["Ga", 0.3345, 0.001, 0.5498], ["Ga", 0.1657, 0.167, 0.5508], ["Ga", 0.3342, 0.5011, 0.5512], ["Ga", 0.4998, 0.833, 0.5508], ["Ga", 0.5009, 0.3356, 0.551], ["Ga", 0.6644, 0.6663, 0.5509], ["Ga", 0.8335, 0.9999, 0.5513], ["Ga", 0.6672, 0.1671, 0.5514], ["Ga", 0.8329, 0.4994, 0.5505], ["Ga", 0.9993, 0.8337, 0.55], ["Ga", 0.999, 0.3341, 0.5514], ["N", 0.0, 0.5, 0.5369], ["N", 0.1667, 0.8333, 0.5369], ["N", 0.0, 0.0, 0.5369], ["N", 0.1667, 0.3333, 0.5369], ["N", 0.3333, 0.6667, 0.5369], ["N", 0.3333, 0.1667, 0.5369], ["N", 0.5, 0.5, 0.5369], ["N", 0.6667, 0.8333, 0.5369], ["N", 0.5, 0.0, 0.5369], ["N", 0.6667, 0.3333, 0.5369], ["N", 0.8333, 0.6667, 0.5369], ["N", 0.8333, 0.1667, 0.5369], ["Ga", 0.0, 0.5, 0.4946], ["Ga", 0.1667, 0.8333, 0.4946], ["Ga", 0.0, 0.0, 0.4946], ["Ga", 0.1667, 0.3333, 0.4946], ["Ga", 0.3333, 0.6667, 0.4946], ["Ga", 0.3333, 0.1667, 0.4946], ["Ga", 0.5, 0.5, 0.4946], ["Ga", 0.6667, 0.8333, 0.4946], ["Ga", 0.5, 0.0, 0.4946], ["Ga", 0.6667, 0.3333, 0.4946], ["Ga", 0.8333, 0.6667, 0.4946], ["Ga", 0.8333, 0.1667, 0.4946], ["N", 0.1667, 0.6667, 0.4807], ["N", 0.3333, 1.0, 0.4807], ["N", 0.1667, 0.1667, 0.4807], ["N", 0.3333, 0.5, 0.4807], ["N", 0.5, 0.8333, 0.4807], ["N", 0.5, 0.3333, 0.4807], ["N", 0.6667, 0.6667, 0.4807], ["N", 0.8333, 1.0, 0.4807], ["N", 0.6667, 0.1667, 0.4807], ["N", 0.8333, 0.5, 0.4807], ["N", 0.0, 0.8333, 0.4807], ["N", 1.0, 0.3333, 0.4807], ["Ga", 0.1667, 0.6667, 0.4384], ["Ga", 0.3333, 1.0, 0.4384], ["Ga", 0.1667, 0.1667, 0.4384], ["Ga", 0.3333, 0.5, 0.4384], ["Ga", 0.5, 0.8333, 0.4384], ["Ga", 0.5, 0.3333, 0.4384], ["Ga", 0.6667, 0.6667, 0.4384], ["Ga", 0.8333, 1.0, 0.4384], ["Ga", 0.6667, 0.1667, 0.4384], ["Ga", 0.8333, 0.5, 0.4384], ["Ga", 0.0, 0.8333, 0.4384], ["Ga", 1.0, 0.3333, 0.4384], ["N", 0.0, 0.5, 0.4245], ["N", 0.1667, 0.8333, 0.4245], ["N", 0.0, 0.0, 0.4245], ["N", 0.1667, 0.3333, 0.4245], ["N", 0.3333, 0.6667, 0.4245], ["N", 0.3333, 0.1667, 0.4245], ["N", 0.5, 0.5, 0.4245], ["N", 0.6667, 0.8333, 0.4245], ["N", 0.5, 0.0, 0.4245], ["N", 0.6667, 0.3333, 0.4245], ["N", 0.8333, 0.6667, 0.4245], ["N", 0.8333, 0.1667, 0.4245], ["Ga", 0.0, 0.5, 0.3822], ["Ga", 0.1667, 0.8333, 0.3822], ["Ga", 0.0, 0.0, 0.3822], ["Ga", 0.1667, 0.3333, 0.3822], ["Ga", 0.3333, 0.6667, 0.3822], ["Ga", 0.3333, 0.1667, 0.3822], ["Ga", 0.5, 0.5, 0.3822], ["Ga", 0.6667, 0.8333, 0.3822], ["Ga", 0.5, 0.0, 0.3822], ["Ga", 0.6667, 0.3333, 0.3822], ["Ga", 0.8333, 0.6667, 0.3822], ["Ga", 0.8333, 0.1667, 0.3822], ["N", 0.1667, 0.6667, 0.3684], ["N", 0.3333, 1.0, 0.3684], ["N", 0.1667, 0.1667, 0.3684], ["N", 0.3333, 0.5, 0.3684], ["N", 0.5, 0.8333, 0.3684], ["N", 0.5, 0.3333, 0.3684], ["N", 0.6667, 0.6667, 0.3684], ["N", 0.8333, 1.0, 0.3684], ["N", 0.6667, 0.1667, 0.3684], ["N", 0.8333, 0.5, 0.3684], ["N", 0.0, 0.8333, 0.3684], ["N", 1.0, 0.3333, 0.3684], ["H", 0.3333, 1.0, 0.3463], ["H", 0.1667, 0.1667, 0.3463], ["H", 0.3333, 0.5, 0.3463], ["H", 0.5, 0.8333, 0.3463], ["H", 0.6667, 0.6667, 0.3463], ["H", 0.6667, 0.1667, 0.3463], ["H", 0.8333, 0.5, 0.3463], ["H", 0.0, 0.8333, 0.3463], ["H", 1.0, 0.3333, 0.3463], ["Ga", 0.9999, 0.4949, 0.9979], ["Ga", 0.1673, 0.8325, 0.0023], ["Ga", 0.0048, 0.9941, 0.9999], ["Ga", 0.1681, 0.3334, 0.0012], ["Ga", 0.3343, 0.6712, 0.9965], ["Ga", 0.3387, 0.164, 0.9996], ["Ga", 0.4996, 0.4993, 0.9971], ["Ga", 0.6727, 0.8327, 0.0023], ["Ga", 0.5043, 0.9975, 0.9997], ["Ga", 0.6702, 0.3343, 0.0035], ["Ga", 0.8321, 0.6604, 0.0012], ["Ga", 0.837, 0.1682, 0.001], ["N", 0.1677, 0.6626, 0.0132], ["N", 0.3377, 0.9972, 0.0147], ["N", 0.1702, 0.1652, 0.0125], ["N", 0.3364, 0.5041, 0.0123], ["N", 0.5022, 0.8301, 0.0131], ["N", 0.5017, 0.3372, 0.0136], ["N", 0.6627, 0.6624, 0.0142], ["N", 0.8404, 0.0022, 0.0141], ["N", 0.6692, 0.1649, 0.0148], ["N", 0.8384, 0.4976, 0.0153], ["N", 0.9996, 0.8289, 0.0156], ["N", 0.0015, 0.3323, 0.0143], ["Ga", 0.1668, 0.6653, 0.0555], ["Ga", 0.3342, 0.9998, 0.0563], ["Ga", 0.1671, 0.1661, 0.0556], ["Ga", 0.335, 0.502, 0.0552], ["Ga", 0.4992, 0.8324, 0.0558], ["Ga", 0.4997, 0.3347, 0.056], ["Ga", 0.6654, 0.6651, 0.0562], ["Ga", 0.835, 0.0009, 0.0563], ["Ga", 0.6668, 0.1659, 0.0566], ["Ga", 0.8351, 0.5004, 0.0567], ["Ga", 0.9998, 0.8327, 0.0569], ["Ga", 0.9998, 0.3339, 0.0563], ["N", 0.0, 0.5, 0.07], ["N", 0.1667, 0.8333, 0.07], ["N", 0.0, 0.0, 0.07], ["N", 0.1667, 0.3333, 0.07], ["N", 0.3333, 0.6667, 0.07], ["N", 0.3333, 0.1667, 0.07], ["N", 0.5, 0.5, 0.07], ["N", 0.6667, 0.8333, 0.07], ["N", 0.5, 0.0, 0.07], ["N", 0.6667, 0.3333, 0.07], ["N", 0.8333, 0.6667, 0.07], ["N", 0.8333, 0.1667, 0.07], ["Ga", 0.0, 0.5, 0.1124], ["Ga", 0.1667, 0.8333, 0.1124], ["Ga", 0.0, 0.0, 0.1124], ["Ga", 0.1667, 0.3333, 0.1124], ["Ga", 0.3333, 0.6667, 0.1124], ["Ga", 0.3333, 0.1667, 0.1124], ["Ga", 0.5, 0.5, 0.1124], ["Ga", 0.6667, 0.8333, 0.1124], ["Ga", 0.5, 0.0, 0.1124], ["Ga", 0.6667, 0.3333, 0.1124], ["Ga", 0.8333, 0.6667, 0.1124], ["Ga", 0.8333, 0.1667, 0.1124], ["N", 0.1667, 0.6667, 0.1262], ["N", 0.3333, 1.0, 0.1262], ["N", 0.1667, 0.1667, 0.1262], ["N", 0.3333, 0.5, 0.1262], ["N", 0.5, 0.8333, 0.1262], ["N", 0.5, 0.3333, 0.1262], ["N", 0.6667, 0.6667, 0.1262], ["N", 0.8333, 1.0, 0.1262], ["N", 0.6667, 0.1667, 0.1262], ["N", 0.8333, 0.5, 0.1262], ["N", 0.0, 0.8333, 0.1262], ["N", 1.0, 0.3333, 0.1262], ["Ga", 0.1667, 0.6667, 0.1685], ["Ga", 0.3333, 1.0, 0.1685], ["Ga", 0.1667, 0.1667, 0.1685], ["Ga", 0.3333, 0.5, 0.1685], ["Ga", 0.5, 0.8333, 0.1685], ["Ga", 0.5, 0.3333, 0.1685], ["Ga", 0.6667, 0.6667, 0.1685], ["Ga", 0.8333, 1.0, 0.1685], ["Ga", 0.6667, 0.1667, 0.1685], ["Ga", 0.8333, 0.5, 0.1685], ["Ga", 0.0, 0.8333, 0.1685], ["Ga", 1.0, 0.3333, 0.1685], ["N", 0.0, 0.5, 0.1824], ["N", 0.1667, 0.8333, 0.1824], ["N", 0.0, 0.0, 0.1824], ["N", 0.1667, 0.3333, 0.1824], ["N", 0.3333, 0.6667, 0.1824], ["N", 0.3333, 0.1667, 0.1824], ["N", 0.5, 0.5, 0.1824], ["N", 0.6667, 0.8333, 0.1824], ["N", 0.5, 0.0, 0.1824], ["N", 0.6667, 0.3333, 0.1824], ["N", 0.8333, 0.6667, 0.1824], ["N", 0.8333, 0.1667, 0.1824], ["Ga", 0.0, 0.5, 0.2247], ["Ga", 0.1667, 0.8333, 0.2247], ["Ga", 0.0, 0.0, 0.2247], ["Ga", 0.1667, 0.3333, 0.2247], ["Ga", 0.3333, 0.6667, 0.2247], ["Ga", 0.3333, 0.1667, 0.2247], ["Ga", 0.5, 0.5, 0.2247], ["Ga", 0.6667, 0.8333, 0.2247], ["Ga", 0.5, 0.0, 0.2247], ["Ga", 0.6667, 0.3333, 0.2247], ["Ga", 0.8333, 0.6667, 0.2247], ["Ga", 0.8333, 0.1667, 0.2247], ["N", 0.1667, 0.6667, 0.2386], ["N", 0.3333, 1.0, 0.2386], ["N", 0.1667, 0.1667, 0.2386], ["N", 0.3333, 0.5, 0.2386], ["N", 0.5, 0.8333, 0.2386], ["N", 0.5, 0.3333, 0.2386], ["N", 0.6667, 0.6667, 0.2386], ["N", 0.8333, 1.0, 0.2386], ["N", 0.6667, 0.1667, 0.2386], ["N", 0.8333, 0.5, 0.2386], ["N", 0.0, 0.8333, 0.2386], ["N", 1.0, 0.3333, 0.2386], ["H", 0.3333, 1.0, 0.2606], ["H", 0.1667, 0.1667, 0.2606], ["H", 0.3333, 0.5, 0.2606], ["H", 0.5, 0.8333, 0.2606], ["H", 0.6667, 0.6667, 0.2606], ["H", 0.6667, 0.1667, 0.2606], ["H", 0.8333, 0.5, 0.2606], ["H", 0.0, 0.8333, 0.2606], ["H", 1.0, 0.3333, 0.2606], ["Hf", 0.0202, 0.0302, 0.885], ["N", 0.9866, 0.4895, 0.9559], ["O", 0.3212, 0.6761, 0.8104], ["Hf", 0.3815, 0.1366, 0.8871], ["O", 0.3747, 0.1239, 0.7467], ["N", 0.9585, 0.5517, 0.732], ["O", 0.5334, 0.5892, 0.8057], ["Al", 0.9059, 0.9548, 0.7194], ["N", 0.0967, 0.2342, 0.8604], ["Hf", 0.7204, 0.3195, 0.886], ["O", 0.5979, 0.6453, 0.9032], ["Al", 0.4698, 0.6792, 0.828], ["Al", 0.8195, 0.4925, 0.9479], ["O", 0.8282, 0.8275, 0.8044], ["O", 0.6763, 0.5871, 0.7443], ["N", 0.8542, 0.156, 0.6479], ["Al", 0.0189, 0.6466, 0.7707], ["N", 0.7996, 0.6361, 0.9617], ["O", 0.9531, 0.7545, 0.7568], ["Al", 0.3782, 0.1481, 0.7879], ["N", 0.8645, 0.7916, 0.6995], ["Al", 0.3646, 0.7478, 0.7745], ["Al", 0.158, 0.6719, 0.6591], ["O", 0.1944, 0.6912, 0.7591], ["O", 0.4663, 0.9667, 0.6463], ["O", 0.0643, 0.7311, 0.8084], ["Al", 0.4008, 0.6633, 0.7198], ["N", 0.4804, 0.493, 0.6533], ["Al", 0.768, 0.1296, 0.6824], ["Hf", 0.6493, 0.7342, 0.7732], ["O", 0.8136, 0.9028, 0.752], ["O", 0.9064, 0.8234, 0.9138], ["Hf", 0.7679, 0.9414, 0.8289], ["N", 0.5445, 0.0105, 0.9587], ["O", 0.1991, 0.9927, 0.7931], ["O", 0.6133, 0.9022, 0.9152], ["Al", 0.5021, 0.8379, 0.6669], ["Hf", 0.5529, 0.3769, 0.7348], ["Al", 0.8316, 0.8029, 0.9487], ["Al", 0.976, 0.2494, 0.7804], ["Al", 0.1372, 0.6633, 0.9443], ["O", 0.0007, 0.9425, 0.9612], ["O", 0.2992, 0.2438, 0.8098], ["N", 0.7407, 0.3654, 0.8436], ["Hf", 0.9986, 0.9327, 0.7761], ["Al", 0.4906, 0.3313, 0.6625], ["N", 0.0365, 0.4618, 0.8438], ["Al", 0.1309, 0.1661, 0.8259], ["Al", 0.1749, 0.3555, 0.7247], ["O", 0.0065, 0.3104, 0.7429], ["Al", 0.3057, 0.5038, 0.6656], ["N", 0.4441, 0.6523, 0.757], ["N", 0.3989, 0.3327, 0.8874], ["O", 0.4664, 0.9292, 0.7612], ["N", 0.3249, 0.6724, 0.6503], ["O", 0.9339, 0.694, 0.8608], ["Al", 0.6426, 0.1688, 0.8365], ["Hf", 0.4455, 0.0032, 0.7223], ["Al", 0.8694, 0.3618, 0.7297], ["O", 0.1657, 0.8222, 0.9626], ["N", 0.5292, 0.1267, 0.8042], ["O", 0.9957, 0.1113, 0.7983], ["O", 0.8248, 0.3075, 0.6927], ["Hf", 0.9931, 0.8065, 0.6662], ["N", 0.3125, 0.3353, 0.7448], ["Al", 0.3079, 0.5044, 0.9432], ["N", 0.0786, 0.718, 0.9125], ["Al", 0.1494, 0.8935, 0.8269], ["N", 0.3212, 0.6786, 0.9521], ["O", 0.8146, 0.6948, 0.6436], ["O", 0.7893, 0.1338, 0.845], ["Al", 0.9064, 0.6716, 0.8974], ["O", 0.4558, 0.4873, 0.9546], ["Al", 0.2615, 0.1638, 0.7223], ["O", 0.1108, 0.7313, 0.6905], ["O", 0.9825, 0.1282, 0.9165], ["Al", 0.6082, 0.0269, 0.7858], ["Al", 0.5287, 0.1694, 0.9505], ["Al", 0.9548, 0.2838, 0.8587], ["O", 0.6381, 0.8179, 0.6472], ["O", 0.5937, 0.0076, 0.6937], ["O", 0.581, 0.7952, 0.8538], ["O", 0.2656, 0.9199, 0.8548], ["O", 0.3077, 0.0156, 0.6952], ["O", 0.8917, 0.3039, 0.895], ["Al", 0.1487, 0.6497, 0.7201], ["Al", 0.334, 0.0048, 0.6583], ["O", 0.3499, 0.795, 0.7129], ["Hf", 0.9237, 0.5509, 0.8333], ["O", 0.8803, 0.0742, 0.6992], ["O", 0.0777, 0.9984, 0.8417], ["O", 0.0783, 0.0314, 0.7366], ["O", 0.7322, 0.5177, 0.6933], ["Al", 0.847, 0.641, 0.7253], ["N", 0.6804, 0.2955, 0.7413], ["N", 0.7598, 0.4961, 0.9091], ["O", 0.7177, 0.8612, 0.9621], ["O", 0.1651, 0.227, 0.6989], ["O", 0.8188, 0.917, 0.8717], ["O", 0.8449, 0.1645, 0.9594], ["O", 0.5418, 0.2379, 0.9157], ["O", 0.2159, 0.4357, 0.9096], ["O", 0.3705, 0.169, 0.6441], ["O", 0.5163, 0.3453, 0.7794], ["Al", 0.4423, 0.8592, 0.933], ["O", 0.1883, 0.8467, 0.643], ["O", 0.5357, 0.7246, 0.6942], ["O", 0.1577, 0.3868, 0.7956], ["N", 0.6053, 0.8693, 0.8005], ["O", 0.6784, 0.3295, 0.9631], ["O", 0.3741, 0.1549, 0.962], ["O", 0.5514, 0.1359, 0.8691], ["O", 0.4438, 0.2878, 0.6986], ["Al", 0.7044, 0.0026, 0.9466], ["Hf", 0.3635, 0.4202, 0.7843], ["Al", 0.2679, 0.3847, 0.8759], ["Al", 0.8133, 0.438, 0.6705], ["Al", 0.1932, 0.5099, 0.8249], ["Hf", 0.7008, 0.318, 0.7851], ["O", 0.3298, 0.5169, 0.8478], ["N", 0.1817, 0.0057, 0.9032], ["Al", 0.6518, 0.8096, 0.8882], ["Hf", 0.6666, 0.6738, 0.6733], ["O", 0.3679, 0.9151, 0.9078], ["Hf", 0.0286, 0.1598, 0.665], ["Hf", 0.0077, 0.3033, 0.9315], ["O", 0.6556, 0.3503, 0.648], ["O", 0.1647, 0.3622, 0.9619], ["N", 0.9773, 0.5457, 0.6484], ["O", 0.881, 0.5003, 0.7901], ["N", 0.2347, 0.5199, 0.704], ["Al", 0.0959, 0.8911, 0.9355], ["N", 0.0345, 0.994, 0.6486], ["Al", 0.2102, 0.8506, 0.8893], ["O", 0.1752, 0.3512, 0.6462], ["N", 0.7883, 0.1894, 0.7856], ["Hf", 0.551, 0.4624, 0.9167]]}, "definitions": "The barrier for holes is the channel's valence edge less the insulator's, and that for electrons is the insulator's conduction edge less the channel's. By our own rule, the glass's valence edge passes over one filled level for every 20 anions, which in oxides usually puts it 0.2 to 0.7 eV under the highest, and with nitrogen can put it further. Its conduction edge passes over up to as many empty levels that are spread over fewer than ten atoms.", "run_times": ["r²SCAN and HSE06 on the channel's crystal (4 atoms): 11 s on 16 vCPUs (Intel Xeon).", "melt, quench and vibrations of the glass with PET-MAD, 6 runs (122 atoms): 1,788 to 2,610 s each on 4 vCPUs (AMD EPYC, Intel Xeon).", "r²SCAN relaxation of the glass in the DFT code, 6 runs (122 atoms): 153 to 693 s each on 16 vCPUs (AMD EPYC).", "levels of the glass in the DFT code, once with HSE06 and twice with dielectric-dependent PBE0, 6 runs (122 atoms): 315 to 506 s each on 16 vCPUs (AMD EPYC).", "melt and quench of the insulator on the channel with PET-MAD, 10 runs (305 atoms): 1,012 to 1,659 s each on 16 vCPUs (AMD EPYC, Intel Xeon).", "r²SCAN relaxation of the stack in the DFT code, 10 runs (395 atoms): 404 to 1,120 s each on 16 vCPUs (Intel Xeon)."]}